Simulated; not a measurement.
{"formula": "Ca6AgAu2", "space_group": "Immm", "property": "electric field gradients and quadrupole couplings", "method": {"name": "r²SCAN", "program": "dft", "known_error": "These runs use's own PAW data, which differ from the ground state's."}, "notes": ["The gradients are for atoms at rest. Vzz is the tensor's principal value of largest size. A coupling is the size of eQVzz/h, for the isotope's tabulated quadrupole moment Q (Stone, IAEA, INDC(NDS)-0833, 2021). A site's number counts its element's sites in the structure's order.", "Spin–orbit coupling is left out, which can move the gradients at and beside Au. In our tests it moved some heavy elements' by next to nothing, and Bi's in Bi₂Se₃ by over half."], "structure": {"cell": {"a": 9.702, "b": 10.101, "c": 11.138}, "sites": [["Ca", "8l", 0, 0.1909, 0.2454], ["Ca", "8m", 0.3145, 0, 0.3429], ["Ca", "8n", 0.2862, 0.1751, 0], ["Ag", "2a", 0, 0, 0], ["Ag", "2c", 0.5, 0.5, 0], ["Au", "4g", 0, 0.3103, 0], ["Au", "4j", 0.5, 0, 0.1333]], "relaxed_in": "r²SCAN", "starting_structure": "a calculated one from the Alexandria database"}, "values": {"sites": {"Ca1": {"Vzz_1e21_V_per_m2": 1.69, "asymmetry": 0.77, "isotope": "43Ca", "quadrupole_coupling_size_MHz": 1.67, "highest_NQR_line_MHz": 0.335}, "Ca2": {"Vzz_1e21_V_per_m2": -0.82, "asymmetry": 0.29, "isotope": "43Ca", "quadrupole_coupling_size_MHz": 0.813, "highest_NQR_line_MHz": 0.173}, "Ca3": {"Vzz_1e21_V_per_m2": -2.69, "asymmetry": 0.41, "isotope": "43Ca", "quadrupole_coupling_size_MHz": 2.65, "highest_NQR_line_MHz": 0.559}, "Ag1": {"Vzz_1e21_V_per_m2": -4.94, "asymmetry": 0.65}, "Ag2": {"Vzz_1e21_V_per_m2": -1.15, "asymmetry": 0.12}, "Au1": {"Vzz_1e21_V_per_m2": 8.68, "asymmetry": 0.12, "Vzz_axis": "along c", "isotope": "197Au", "quadrupole_coupling_size_MHz": 115, "highest_NQR_line_MHz": 57.5}, "Au2": {"Vzz_1e21_V_per_m2": 8.37, "asymmetry": 0.27, "Vzz_axis": "along a", "isotope": "197Au", "quadrupole_coupling_size_MHz": 111, "highest_NQR_line_MHz": 56.0}}}, "ground_state": {"method": "r²SCAN", "program": "dft", "energy_above_hull_meV_per_atom": 44, "magnetic_order": "none"}, "notes_on_the_results": {"notes": ["By Löwdin's projections in the DFT code, Au1's d orbitals hold 9.68 electrons, and dxy + dx²−y² − (dxz + dyz)/2 − dz² is +0.01, with z along the axis of Vzz; Au2's d orbitals hold 9.68 electrons, and dxy + dx²−y² − (dxz + dyz)/2 − dz² is 0.00, with z along the axis of Vzz. These counts move charge from anions to cations, so they compare only between sites with like neighbours, and to about 0.03 electron. A positive imbalance makes Vzz more positive, but uneven p orbitals, which aren't counted, often outweigh it.", "The gradient at Au1 and Au2 is less sure than the known error says. Those of linear gold(I) were 11 to 38% too small, and those of square-planar gold(III) up to 1.9 mm/s off, most of all where the measured one is near zero.", "At Ca1, Ca2, Ca3, Ag1 and Ag2, a coarser mesh of k-points may change the gradient by up to a quarter, or by 0.04 × 10²¹ V/m² where it is small."]}, "run_times": {"this_property": ["r²SCAN single point with electric field gradients (18 atoms, 7×7×7 k-mesh): 5.0 min on 4 vCPUs (Intel Xeon).", "r²SCAN single point with electric field gradients on a coarser k-mesh as a check (18 atoms, 192 k-points): 2.9 min on 4 vCPUs (Intel Xeon).", "r²SCAN single point (18 atoms, 192 k-points): 51 s on 16 vCPUs (Intel Xeon).", "Together these used 45 vCPU-minutes."]}}